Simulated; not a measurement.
{"formula": "Ba3Er2P4S16", "space_group": "Pbcn", "property": "relaxed structure and ground state", "method": {"name": "PBEsol", "program": "VASP 6.6.1", "in_general": "The crystal is relaxed with density functional theory in VASP, a plane-wave PAW code, using PBEsol, a GGA functional, with spin. DFT starts from a learned potential's guess (PET-MAD or PET-OMat) where that lies near the starting structure, and from the starting structure too where the guess goes far. A few collinear magnetic orders are tried wherever a moment survives, and the relaxation keeps the starting symmetry unless such an order lowers it. All this is at 0 K, for perfectly ordered crystals, without zero-point energy, spin–orbit coupling, a Hubbard U or long-range dispersion forces. VASP gives the energies, forces and stresses, and our own optimiser moves the atoms and the cell, with the stress corrected for the finite cutoff.", "caveats": ["Holding 4f in the core can leave false steps in formation energy against La and Lu, which keep it in the valence. We haven't measured them in PBEsol. A frozen 4f shell overstates the lanthanides' contraction. In our r²SCAN tests against measured cells, insulators' volumes were typically 2% too large with Pr or Nd and 1 to 2% too small with Dy to Tm, against 0.5% too large with Y, La or Lu.", "Our PAW files hold the 4f electrons of Er in the core, as those of a trivalent ion, so its 4f moments and levels are left out unless a method treats that shell by name."]}, "notes": ["Er is calculated as trivalent, with its 4f electrons held in the core, so their moment and levels are left out.", "Holding 4f in the core can leave false steps in formation energy against La and Lu, which keep it in the valence. We haven't measured them in PBEsol. A frozen 4f shell overstates the lanthanides' contraction. In our r²SCAN tests against measured cells, insulators' volumes were typically 2% too large with Pr or Nd and 1 to 2% too small with Dy to Tm, against 0.5% too large with Y, La or Lu."], "structure": {"cell": {"a": 18.886, "b": 10.172, "c": 12.47}, "sites": [["Ba", "4c", 0, 0.1177, 0.25], ["Ba", "8d", 0.2275, 0.2125, 0.6104], ["Er", "8d", 0.0736, 0.3724, 0.8873], ["P", "8d", 0.1027, 0.4949, 0.1396], ["P", "8d", 0.1311, 0.0612, 0.9519], ["S", "8d", 0.0145, 0.3866, 0.0978], ["S", "8d", 0.0303, 0.1207, 0.9147], ["S", "8d", 0.0682, 0.3175, 0.6702], ["S", "8d", 0.1472, 0.0682, 0.1159], ["S", "8d", 0.1505, 0.12, 0.3931], ["S", "8d", 0.1525, 0.4327, 0.2725], ["S", "8d", 0.1693, 0.4949, 0.512], ["S", "8d", 0.1929, 0.2101, 0.8863]], "relaxed_in": "PBEsol", "starting_structure": "a measured one from the Crystallography Open Database", "before_relaxation": {"space_group": "Pbcn", "cell": {"a": 19.078, "b": 10.241, "c": 12.568}, "sites": [["Ba", "4c", 0, 0.1194, 0.25], ["Ba", "8d", 0.2274, 0.2111, 0.6118], ["Er", "8d", 0.0734, 0.3715, 0.8872], ["P", "8d", 0.1023, 0.4947, 0.1401], ["P", "8d", 0.1311, 0.062, 0.9516], ["S", "8d", 0.0155, 0.3874, 0.0987], ["S", "8d", 0.0315, 0.1196, 0.9151], ["S", "8d", 0.0689, 0.3196, 0.6696], ["S", "8d", 0.1469, 0.0697, 0.1135], ["S", "8d", 0.15, 0.1176, 0.3943], ["S", "8d", 0.1518, 0.4326, 0.2702], ["S", "8d", 0.1676, 0.4948, 0.5137], ["S", "8d", 0.192, 0.2083, 0.8853]]}}, "values": {"volume_Å3_per_atom": 23.96, "density_g_per_cm3": 3.84, "formation_energy_eV_per_atom": -1.214, "band_gap_eV": 2.26, "least_direct_gap_eV": 2.28, "magnetic_order_without_4f_moments": "none"}, "measured": ["The calculation began from the structure of COD 4000671 (Klawitter et al., Chemistry of Materials, 2005, doi:10.1021/cm051860n)."], "notes_on_the_results": {"notes": ["Relaxed Ba₃Er₂P₄S₁₆: space group Pbcn, 100 atoms in the primitive cell, 23.96 Å³ per atom, 3.84 g/cm³", "Neighbours: Ba1 has 8 S at 3.23 to 3.36 Å [distorted BaS₈ cube]. Ba2 has 9 S at 3.19 to 3.50 Å. Er has 8 S at 2.71 to 2.97 Å. P1 and P2 have 4 S at 2.01 to 2.08 Å. S1 and S3 have 1 P at 2.05 to 2.06 Å, 2 Er at 2.77 to 2.97 Å and 1 Ba at 3.28 to 3.34 Å. S2 and S6 have 1 P at 2.01 to 2.05 Å, 1 Er at 2.71 to 2.86 Å and 1 Ba at 3.23 to 3.38 Å. S4 has 1 P at 2.07 Å and 3 Ba (1 at 3.23, 1 at 3.25 and 1 at 3.28 Å). S5 has 1 P at 2.02 Å and 2 Ba at 3.22 and 3.36 Å. S7 and S8 have 1 P at 2.03 to 2.08 Å, 1 Er at 2.74 to 2.79 Å and 2 Ba at 3.19 to 3.50 Å. The shortest Ba–P distance is 3.81 Å.", "Formation energy: −1.214 eV per atom, from bcc Ba (space group Im-3m), hcp Er (space group P6_3/mmc), black P (space group Cmce; measured enthalpies usually start from red P or else from white P, which lies higher) and orthorhombic S₈ (space group Fddd).", "Magnetism: no moments survive from a start with parallel spins. Er's 4f moment is left out, since its 4f electrons are held in the core.", "Band gap (PBEsol): 2.26 eV, indirect, from Γ to a point near k = (0.06, 0.18, 0.2). At their nearest, the two edges' k-points lie 0.15 Å⁻¹ apart. The least direct gap is 2.28 eV, at a point near k = (0, 0, 0.17). Here k is in the reciprocal axes of the conventional cell."]}, "run_times": {"this_calculation": ["The learned potential PET-OMat, first guess at the structure, which DFT may not use (100 atoms): 16 s on 4 vCPUs (AMD EPYC).", "VASP, PBEsol single point, 2 runs (100 atoms): 20 min (4 k-points, spin-polarised, light settings) and 35 min (12 k-points) on 32 vCPUs (AMD EPYC).", "The learned potential PET-OMat, finite-difference Hessian to precondition DFT's relaxation (100 atoms): 41 s on 4 vCPUs (AMD EPYC).", "VASP, PBEsol relaxation (100 atoms, 4 k-points, 5 steps): 57 min on 32 vCPUs (AMD EPYC).", "VASP, PBEsol single point with band energies (100 atoms, 4 k-points, bands at 65 k-points): 5.4 h on 32 vCPUs (AMD EPYC).", "Together these used 232 vCPU-hours."]}}